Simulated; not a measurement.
{"formula": "InCrTaO6", "space_group": "P4_2nm", "property": "orbital make-up of the electronic states", "method": {"name": "r²SCAN+U (U = 1 eV on Cr), with Löwdin's projections of the states", "program": "our DFT code", "known_error": "In our tests on eleven compounds of Cr to Ni, VASP's U, which acts on other orbitals than our DFT code's, gave the d states 1 to 9 points more of the valence edge, in one made the lowest empty state another band's, and moved the d states' centre up by up to 0.4 eV and the anion's p down by up to 0.6 in the five where those were compared, while another choice of orbitals often changes a share by 10 to 60% of itself."}, "notes": ["Our DFT code projects the states on free atoms' orbitals, made orthogonal by Löwdin's method, and our own script averages over energy, so counts and shares are approximate.", "A shell's centre is the mean energy of the middle 80% of its filled states, over all its element's atoms, and its marks are the means around their 10% and 90% points. Its count includes its share of the bonds, so a formally empty shell has one too.", "What a shell has below the lowest energy that is counted, as in the 2s bands of N, O and F, is left out, so its count can be short.", "Energies are from the valence-band top, and states are counted down to −12 eV, or −17 for In 5s. A shell may have gaps between its marks, so its centre is a mean and needn't be a level. Weight in a distant band can pull a mark far out, and the centre too.", "The U lowers the filled states of the shell that it acts on and raises the empty ones, so these figures depend on its size.", "The shares of the highest filled and the lowest empty state are means over any states that are degenerate with them. Those within 0.3 eV can differ, since a flatter band nearby can outweigh that state.", "The rest of the states lies in shells that aren't named, such as most elements' outer s, or in no orbital, as between the atoms. Most metals' empty p shells aren't projected on, so their neighbours' counts and shares take in part of that weight.", "These states are calculated without spin–orbit coupling, which would split In 5p and Ta 5d.", "The remaining notes are on the crystal's structure and ground state.", "r²SCAN+U can choose the wrong magnetic order, or give one to a crystal that really has none."], "caution": "The crystal's structure or ground state is in some doubt; see the notes after the results.", "structure": {"cell": {"a": 4.678, "c": 9.289}, "sites": [["In", "2a", 0, 0, 0], ["Cr", "2a", 0, 0, 0.3316], ["Ta", "2a", 0, 0, 0.6641], ["O", "4c", 0.1827, 0.1827, 0.4965], ["O", "4c", 0.2031, 0.2031, 0.1817], ["O", "4c", 0.215, 0.215, 0.8196]], "relaxed_in": "r²SCAN+U (U = 1 eV on Cr)", "starting_structure": "a calculated one from the Alexandria database"}, "values": {"filled_shells": {"In 5s": {"electrons_per_atom": 0.5, "centre_eV": -5.65, "lower_mark_eV": -6.7, "upper_mark_eV": -2.5}, "In 5p": {"electrons_per_atom": 0.7, "centre_eV": -4.1, "lower_mark_eV": -5.8, "upper_mark_eV": -1.6}, "Cr 3d": {"electrons_per_atom": 3.9, "centre_eV": -3.09, "lower_mark_eV": -5.5, "upper_mark_eV": -0.5}, "Ta 5d": {"electrons_per_atom": 2.3, "centre_eV": -4.28, "lower_mark_eV": -6.0, "upper_mark_eV": -2.0}, "O 2p": {"electrons_per_atom": 4.9, "centre_eV": -2.99, "lower_mark_eV": -5.4, "upper_mark_eV": -1.0}}, "shares_within_0.3_eV_of_the_valence_band_top_percent": {"O 2p": 56, "Cr 3d": 39, "Ta 5d": 2, "In 5p": 1, "the rest": 3}, "shares_within_0.3_eV_of_the_conduction_band_bottom_percent": {"Cr 3d": 57, "O 2p": 35, "Ta 5d": 3, "In 5p": 1, "the rest": 3}, "shares_of_the_highest_filled_state_percent": {"O 2p": 53, "Cr 3d": 43, "Ta 5d": 1, "In 5p": 1, "the rest": 3}, "shares_of_the_lowest_empty_state_percent": {"Cr 3d": 54, "O 2p": 38, "Ta 5d": 5, "the rest": 3}, "other_spins_edge_below_the_valence_band_top_eV": 0.31, "other_spins_edge_above_the_conduction_band_bottom_eV": 1.77, "top_and_bottom_have_opposite_spins": false}, "ground_state": {"method": "r²SCAN+U", "program": "our DFT code", "energy_above_hull_meV_per_atom": 90, "magnetic_order": "ferromagnetic"}, "notes_on_the_results": {"notes": ["The remaining notes are on the crystal's structure and ground state.", "The electrons with a U may settle in several states, and this is the lowest that a search found in this cell.", "In our tests on oxides of tetravalent or pentavalent Cr, so narrow a gap in r²SCAN with a U was typically a quarter of HSE06's. So it may be several times too narrow, though the only one that we could set against measurement was too wide."]}, "run_times": {"this_property": ["Our DFT code, r²SCAN+U single point with density of states (18 atoms, 144 k-points, 864-point k-mesh for the density of states, spin-polarised): 59 s on 16 vCPUs (AMD EPYC)."]}}